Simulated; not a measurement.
{"material": "amorphous SiO₂/largely crystalline HfO₂ with an oxide layer of 50% La and 50% Sm", "family": "dipole layers between amorphous silica and largely crystalline hafnia", "design": {"dopant": "La", "codopant": "Sm", "share": 50}, "added_cations_1e14_per_cm2": {"La": 3.63, "Sm": 3.63}, "method": "Learned potentials made this structure. NEP89 quenched the two films, and PET-MAD relaxed them, and then, with every mass set to 25 u, melted the middle of the stack at 5000 K, held it at 3200 K for 4.5 ps, cooled it to 1400 K in 9 ps and then to 100 K, and relaxed it. r²SCAN in our DFT code at 500 eV (PAW, Γ point, dipole correction) then relaxed it for up to 12 steps, towards 0.12 eV/Å. Atoms tagged 0 stayed where the potentials put them, and those tagged 2 moved as one body. The undoped stacks' and crystalline oxides' values were calculated beforehand in our DFT code, with the same PAW files. A threshold shift is the vacuum step of a blank, which is the same stack with a layer of HfO₂, less this stack's. The learned potential is poor for open 4f shells, so it melted Y in place of Sm, and only the DFT relaxation tells the two apart. There Sm is trivalent, with its 4f electrons held in the core, so their levels are left out of the gap.", "check_against_measurements": "This method missed its check: for six elements, differences between mean shifts were 0.32 V off, where 0.25 was allowed and predicting no change gives 0.44. That supports a large change's direction, and not its size. The other quantities are unchecked. No measured shift was compared for Sm.", "limits": "There is no silicon channel, gate metal or fixed charge, and the layer was put at the interface by hand. The potentials have no explicit long-range electrostatics. PET-MAD's energies favour large dipoles more than r²SCAN's do, so it probably exaggerates differences between layers. The slab's free faces can set its gap. The melt's height is fixed by an assumed volume for each oxide, which the added thickness mostly repeats.", "note": "This is one small glass. Its step scatters from glass to glass by 0.6 to 1.2 V, depending on the layer, so only the mean of many is a prediction. A state's shares are as our DFT code divides it among the atoms, and another division would give other shares.", "caution": "Some of these results are doubtful; see the notes after them.", "zero_of_the_shifts": "The blank only adds HfO₂ to HfO₂, which should shift nothing, yet its vacuum step lies 0.26 ± 0.05 V from that of the stack with no layer, for an unknown cause. So the zero of these shifts is unsure by about that much, and those from the blank were mostly more negative than the measured ones.", "threshold_shift_of_all_cells_V": {"mean": -0.546, "standard_error": 0.072, "cells": 128, "mean_from_the_stack_with_no_layer": -0.282}, "r2SCAN": {"vacuum_step_hafnia_less_silica_eV": -0.413, "slab_gap_eV": 3.997, "highest_filled_state_shares": {"O": 0.96, "Si": 0.0, "Hf": 0.04, "La": 0.0, "Sm": 0.0}, "lowest_empty_state_shares": {"O": 0.41, "Si": 0.03, "Hf": 0.04, "La": 0.32, "Sm": 0.21}, "threshold_shift_V": -1.417, "largest_force_left_eV_per_angstrom": 0.116, "dopants": {"La": {"effective_coordination_number": 5.99, "oxygen_bond_angstrom": 2.475, "share_of_its_oxygens_on_Si": 0.55, "share_of_its_oxygens_on_Hf": 0.5}, "Sm": {"effective_coordination_number": 5.76, "oxygen_bond_angstrom": 2.314, "share_of_its_oxygens_on_Si": 0.26, "share_of_its_oxygens_on_Hf": 0.74}}, "Si_O_Si_bridges": 43, "oxygens_on_one_Si": 10, "O_O_bonds": 0}, "structure_from_the_learned_potentials": {"cell_angstrom": [10.5, 10.5, 29.0], "elements": "O O Si O O Si O O O O Si Si O Si O O Si Si Si O Si O O O Si Si O O O O Si Si O O O O Si O O O O O Si O Si Si O Si O O O O Si O O O O O O O O Si O Si Si Si O O Si O O O O O Hf O O O O O O Hf Hf Hf Hf O Hf Hf O O O O O O O Hf O Hf O O O O O O Hf O Hf Hf O O Hf O Hf O O O O O Hf Hf Hf O O Hf O O O Hf O O O Hf Hf O O Hf O O O O Hf Hf O O La O O O Sm La O Sm La O O La Sm O Sm O O O O O", "tags": "10011100110111100111001010010100011010000001010000110001011001111111010121122121211112211111222221211221122211222122111111112222111221221211222211111111111111111111", "positions_angstrom": [[9.187, 6.108, 12.793], [4.109, 6.675, 7.29], [1.584, 4.051, 7.813], [6.325, 0.068, 12.782], [7.471, 6.697, 10.745], [8.847, 4.596, 13.311], [2.352, 7.379, 5.536], [8.678, 5.124, 7.43], [3.154, 2.19, 9.906], [8.57, 3.436, 9.489], [1.629, 8.667, 6.257], [8.024, 7.18, 12.218], [4.295, 3.829, 14.411], [1.747, 8.66, 9.48], [6.916, 7.222, 13.37], [1.655, 8.47, 7.883], [7.398, 9.168, 8.346], [4.342, 2.219, 14.161], [5.668, 1.066, 11.662], [2.451, 7.353, 10.195], [3.836, 0.393, 6.115], [2.869, 3.189, 7.345], [4.909, 6.588, 10.901], [0.127, 3.354, 7.649], [3.311, 6.395, 11.241], [7.943, 5.652, 6.066], [7.91, 9.407, 5.246], [0.238, 8.782, 10.111], [6.96, 10.434, 7.426], [4.58, 1.921, 12.549], [5.672, 6.67, 7.709], [6.789, 10.482, 5.805], [5.194, 10.15, 5.565], [2.585, 10.041, 9.723], [5.674, 1.558, 14.907], [5.534, 3.272, 6.471], [9.368, 9.481, 10.716], [0.074, 8.82, 5.769], [6.182, 8.06, 8.405], [6.534, 6.389, 6.378], [7.602, 4.289, 5.194], [2.514, 9.981, 5.863], [3.943, 3.288, 6.115], [4.957, 0.413, 10.343], [9.007, 8.393, 5.972], [6.815, 0.468, 14.313], [3.984, 0.674, 7.72], [2.973, 6.073, 6.284], [8.116, 2.613, 7.096], [3.692, 1.853, 5.361], [1.46, 2.919, 11.846], [1.608, 4.214, 9.412], [9.042, 3.619, 7.944], [3.614, 4.779, 5.461], [7.008, 1.477, 5.161], [2.946, 6.906, 12.731], [8.846, 6.849, 5.419], [9.969, 4.02, 14.313], [8.777, 3.574, 12.017], [8.65, 8.45, 7.57], [5.913, 5.393, 8.678], [3.657, 0.732, 9.368], [6.942, 1.896, 11.069], [7.683, 3.292, 10.827], [2.357, 3.453, 10.642], [6.174, 5.794, 10.284], [8.983, 8.494, 12.008], [6.472, 4.366, 10.983], [7.038, 2.917, 5.93], [8.021, 9.508, 9.784], [1.665, 5.462, 7.035], [3.21, 4.762, 11.182], [0.532, 5.944, 23.833], [1.378, 6.422, 15.406], [8.006, 4.146, 19.625], [8.172, 7.685, 21.824], [5.452, 0.69, 22.019], [1.502, 0.43, 17.85], [8.217, 2.433, 23.779], [1.554, 9.409, 19.875], [0.527, 2.444, 23.838], [5.368, 2.396, 18.587], [2.752, 7.614, 19.758], [1.407, 0.246, 15.678], [5.567, 5.823, 17.776], [0.525, 9.446, 23.839], [6.924, 4.184, 23.406], [5.389, 9.548, 18.61], [6.794, 9.444, 20.034], [6.602, 0.71, 18.158], [6.622, 8.041, 17.931], [9.256, 4.102, 17.969], [8.172, 4.182, 21.821], [8.216, 9.43, 23.785], [5.451, 4.19, 22.016], [1.674, 7.695, 23.41], [0.202, 0.692, 22.022], [2.678, 0.638, 19.683], [2.922, 7.701, 21.823], [4.141, 2.464, 20.186], [4.122, 0.706, 18.237], [8.172, 0.681, 21.826], [5.451, 7.693, 22.018], [1.708, 2.428, 19.769], [0.08, 9.419, 18.356], [0.2, 7.694, 22.023], [4.336, 2.44, 22.305], [6.923, 7.685, 23.409], [6.813, 2.485, 19.974], [9.332, 0.582, 18.205], [1.672, 0.694, 23.413], [8.221, 5.929, 23.779], [9.588, 2.439, 22.308], [9.316, 2.455, 20.13], [5.775, 2.438, 23.833], [2.968, 9.446, 23.784], [6.83, 5.898, 19.402], [4.077, 5.978, 20.145], [2.808, 4.246, 19.644], [7.933, 7.687, 19.69], [2.759, 7.45, 16.454], [1.466, 7.678, 18.018], [4.091, 9.43, 20.177], [8.014, 0.702, 19.719], [2.923, 4.192, 21.82], [2.973, 5.945, 23.774], [2.97, 2.448, 23.782], [9.59, 5.938, 22.307], [9.248, 5.922, 20.136], [4.206, 6.114, 16.07], [1.59, 5.891, 19.898], [9.586, 9.441, 22.311], [6.921, 0.685, 23.411], [4.258, 4.179, 18.179], [5.779, 5.938, 23.83], [4.34, 5.941, 22.302], [10.478, 9.38, 16.262], [0.202, 4.189, 22.022], [4.077, 7.811, 18.115], [9.317, 9.363, 20.118], [1.677, 4.192, 23.408], [4.335, 9.442, 22.309], [5.774, 9.438, 23.837], [2.922, 0.699, 21.827], [10.348, 1.678, 12.896], [7.427, 4.43, 14.086], [0.426, 2.072, 15.916], [0.852, 10.264, 13.793], [0.219, 2.362, 18.236], [1.101, 8.006, 13.595], [9.691, 0.445, 11.197], [7.898, 8.081, 16.186], [1.9, 4.003, 15.382], [6.818, 6.106, 16.188], [8.188, 1.348, 14.338], [8.16, 3.09, 15.933], [5.598, 5.706, 14.342], [2.945, 1.687, 14.838], [0.104, 5.888, 18.351], [6.917, 9.687, 15.269], [6.664, 3.822, 17.735], [9.217, 7.723, 18.056], [1.562, 4.248, 17.742], [2.669, 9.03, 15.351]]}, "structure_after_r2SCAN": {"cell_angstrom": [10.5, 10.5, 29.0], "elements": "O O Si O O Si O O O O Si Si O Si O O Si Si Si O Si O O O Si Si O O O O Si Si O O O O Si O O O O O Si O Si Si O Si O O O O Si O O O O O O O O Si O Si Si Si O O Si O O O O O Hf O O O O O O Hf Hf Hf Hf O Hf Hf O O O O O O O Hf O Hf O O O O O O Hf O Hf Hf O O Hf O Hf O O O O O Hf Hf Hf O O Hf O O O Hf O O O Hf Hf O O Hf O O O O Hf Hf O O La O O O Sm La O Sm La O O La Sm O Sm O O O O O", "tags": "10011100110111100111001010010100011010000001010000110001011001111111010121122121211112211111222221211221122211222122111111112222111221221211222211111111111111111111", "positions_angstrom": [[9.376, 6.124, 12.552], [4.109, 6.675, 7.29], [1.584, 4.051, 7.813], [6.519, -0.108, 12.533], [7.601, 6.67, 10.615], [8.984, 4.605, 13.052], [2.352, 7.379, 5.536], [8.678, 5.124, 7.43], [3.197, 2.11, 9.914], [8.588, 3.455, 9.442], [1.629, 8.667, 6.257], [8.175, 7.195, 12.056], [4.457, 3.625, 14.036], [1.817, 8.625, 9.474], [7.131, 7.253, 13.256], [1.655, 8.47, 7.883], [7.398, 9.168, 8.346], [4.565, 2.027, 13.865], [5.849, 0.893, 11.442], [2.572, 7.338, 10.192], [3.836, 0.393, 6.115], [2.869, 3.189, 7.345], [5.083, 6.588, 10.982], [0.127, 3.354, 7.649], [3.455, 6.318, 11.158], [7.943, 5.652, 6.066], [7.91, 9.407, 5.246], [0.312, 8.692, 10.1], [6.96, 10.434, 7.426], [4.732, 1.718, 12.276], [5.672, 6.67, 7.709], [6.789, 10.482, 5.805], [5.194, 10.15, 5.565], [2.645, 9.996, 9.73], [5.942, 1.502, 14.613], [5.534, 3.272, 6.471], [9.464, 9.518, 10.616], [0.074, 8.82, 5.769], [6.182, 8.06, 8.405], [6.534, 6.389, 6.378], [7.602, 4.289, 5.194], [2.514, 9.981, 5.863], [3.943, 3.288, 6.115], [5.106, 0.289, 10.128], [9.007, 8.393, 5.972], [7.019, 0.317, 14.058], [3.984, 0.674, 7.72], [2.973, 6.073, 6.284], [8.116, 2.613, 7.096], [3.692, 1.853, 5.361], [1.726, 3.091, 11.985], [1.605, 4.128, 9.429], [9.042, 3.619, 7.944], [3.614, 4.779, 5.461], [7.008, 1.477, 5.161], [3.099, 6.591, 12.698], [8.846, 6.849, 5.419], [9.971, 4.025, 14.164], [8.981, 3.515, 11.824], [8.65, 8.45, 7.57], [5.913, 5.393, 8.678], [3.709, 0.677, 9.347], [7.067, 1.823, 10.91], [7.758, 3.244, 10.777], [2.488, 3.433, 10.618], [6.281, 5.761, 10.251], [9.075, 8.55, 11.922], [6.563, 4.335, 10.954], [7.038, 2.917, 5.93], [8.061, 9.507, 9.762], [1.665, 5.462, 7.035], [3.496, 4.715, 10.866], [0.621, 5.625, 23.237], [1.312, 6.214, 15.059], [8.036, 3.845, 19.085], [8.262, 7.366, 21.228], [5.541, 0.371, 21.423], [1.584, 0.122, 17.274], [8.306, 2.114, 23.182], [1.607, 9.137, 19.324], [0.616, 2.125, 23.242], [5.419, 2.052, 18.082], [2.808, 7.338, 19.191], [1.783, 0.024, 15.173], [5.468, 5.512, 17.419], [0.614, 9.128, 23.243], [7.014, 3.866, 22.81], [5.484, 9.25, 18.04], [6.875, 9.14, 19.471], [6.664, 0.426, 17.632], [6.659, 7.7, 17.408], [9.211, 3.818, 17.357], [8.262, 3.863, 21.224], [8.306, 9.111, 23.188], [5.541, 3.871, 21.42], [1.764, 7.376, 22.814], [0.291, 0.373, 21.426], [2.741, 0.335, 19.11], [3.012, 7.382, 21.227], [4.174, 2.12, 19.623], [4.172, 0.384, 17.648], [8.262, 0.362, 21.23], [5.541, 7.374, 21.422], [1.746, 2.114, 19.17], [0.162, 9.12, 17.748], [0.289, 7.375, 21.427], [4.426, 2.121, 21.709], [7.012, 7.366, 22.813], [6.868, 2.149, 19.469], [9.376, 0.209, 17.564], [1.762, 0.376, 22.817], [8.311, 5.61, 23.183], [9.677, 2.12, 21.711], [9.378, 2.136, 19.518], [5.865, 2.119, 23.237], [3.057, 9.127, 23.187], [6.881, 5.614, 18.914], [4.192, 5.668, 19.457], [2.815, 3.91, 19.048], [8.005, 7.388, 19.104], [2.796, 7.258, 15.948], [1.542, 7.447, 17.52], [4.167, 9.126, 19.596], [8.104, 0.39, 19.129], [3.012, 3.874, 21.224], [3.062, 5.626, 23.178], [3.059, 2.129, 23.186], [9.679, 5.62, 21.711], [9.318, 5.617, 19.541], [4.068, 5.781, 15.618], [1.675, 5.59, 19.314], [9.675, 9.122, 21.714], [7.01, 0.366, 22.814], [4.249, 3.796, 17.596], [5.868, 5.619, 23.234], [4.429, 5.622, 21.705], [10.802, 8.989, 15.59], [0.291, 3.87, 21.426], [4.132, 7.54, 17.559], [9.412, 9.05, 19.528], [1.766, 3.873, 22.812], [4.424, 9.123, 21.712], [5.864, 9.119, 23.24], [3.012, 0.38, 21.23], [10.47, 1.63, 12.804], [7.461, 4.509, 13.566], [0.749, 1.805, 15.199], [1.115, 10.144, 13.296], [0.248, 2.061, 17.542], [1.016, 7.899, 13.308], [9.846, 0.496, 10.955], [7.899, 7.693, 15.558], [2.094, 3.897, 14.843], [6.679, 5.693, 15.747], [8.374, 1.198, 14.054], [7.859, 3.191, 15.468], [5.422, 5.665, 13.783], [3.277, 1.381, 14.56], [0.163, 5.609, 17.669], [6.967, 9.571, 15.042], [6.647, 3.579, 17.381], [9.27, 7.477, 17.436], [1.639, 3.94, 17.169], [2.964, 8.798, 14.802]]}, "notes_on_the_results": {"known_limit": "Where our DFT code holds a lanthanide's 4f shell in the core, it uses pslibrary's PAW files with an added f projector. That projector was set by agreement with VASP, so a repeat in VASP isn't wholly independent. "}, "run_times": ["melt and quench of 2 cells with the learned potential PET-MAD, 64 runs (164 atoms): 2,513 to 6,662 s each on 4 vCPUs (AMD EPYC, Intel Xeon).", "r²SCAN relaxation in our DFT code, 128 runs (164 atoms): 166 to 1,082 s each on 16 vCPUs (AMD EPYC, Intel Xeon).", "HSE06 single point in our DFT code, 4 runs (164 atoms): 564 to 1,004 s each on 16 vCPUs (AMD EPYC, Intel Xeon)."]}